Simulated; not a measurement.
{"material": "amorphous Ga₂O₃ on monolayer MoTe₂", "family": "amorphous insulators on monolayer channels", "design": {"channel": "MoTe2", "host": "Ga", "guest": null, "share": 0.2, "nitrogen": 0}, "what": "one periodic stack of amorphous Ga₂O₃ and monolayer MoTe₂, with two interfaces", "formula": "Ga68Mo12H8O106Te24", "method": "A stack is periodic, with one perfect trigonal prismatic sheet of 12 formula units between the two faces of a film of the insulator. The film was melted and quenched alone by the learned potential PET-MAD, with every mass set to 25 u, and four hydrogens on each face, which extra anions balance (two H₂O in an oxide). Restraints kept it within 21 Å, the anions apart, and each hydrogen on an anion near its face. That potential, with D3's dispersion, laid the sheet on the film and set the stack's height. Then r²SCAN+rVV10 relaxed its atoms for up to about eight steps at Γ, and r²SCAN at one other k-point lined up the sheet and the film's middle by the potentials at their atoms. The insulator's edges are medians over 6 cells of the glass alone, which PET-MAD quenched and r²SCAN relaxed. They are from PBE0 with 1/ε∞ of exact exchange, in one snapshot of PET-MAD's zero-point and 300 K vibrations. The sheet is cut from the 2H crystal, as r²SCAN+rVV10 relaxes that. Its edges are the free sheet's in HSE06, each moved as spin–orbit coupling moves r²SCAN's. The code is our DFT code, but for the crystal, the spin–orbit shifts and the glass's ε∞, which are VASP's.", "check_against_measurements": {"summary": "This method failed its check, against 20 barriers for holes by photoemission on MoS₂ and WS₂ of one or more layers. A change of insulator was 1.31 eV off (root mean square), where 0.5 was allowed and predicting no change gives 1.28. The values were 1.0 eV off, and the worst, one each of TiO₂ and ZnO, 2.5 eV. Three changes of channel on silica were 0.95 eV off, against 0.57. Six conduction edges by internal photoemission were from 0.4 eV too low to 1.4 eV too high. These figures are from before hydrogen was tethered to the anions in the melt. The channel's gap, which the barrier for electrons subtracts, is unchecked, as are the density, the permittivity and the bonds.", "properties": {}}, "caveats": ["The barriers rest on the dipoles of the film's faces, which the potential and the assumed amount of hydrogen set, and the standard errors leave that out. The potential feels no long-range field, and nothing keeps a film unpolarised. So a stack's barriers are for the film's middle, between faces whose own can differ by 2 eV. An insulator that is grown on a sheet may meet it quite differently, and its screening of the sheet's gap isn't included.", "A stack has a gap if r²SCAN gives it over 0.3 eV at its one k-point. The others are averaged in, and the mean is unsound if they are the majority.", "By our own rule, a cell is partly crystallised if its cations' strongest Bragg peak is over half a perfect crystal's. Glassy ones have 0.15 to 0.4 of it, and some lie between.", "The hybrid's gaps of these glasses can miss those of real films by about 2 eV either way. Silica's is 9.9 eV against a measured 8.9 (Afanas'ev and Stesmans, 2000).", "The quick quench leaves defects in some films, such as molecules of water, or silicon with under four anions."], "this_stack": {"electron_barrier_ev": -1.154, "hole_barrier_ev": 4.467, "r2scan_gap_at_one_k_point_ev": 0.202}, "mean_of_all_stacks": {"electron_barrier_ev": -0.324, "hole_barrier_ev": 3.636, "percent_with_a_gap": 93.333}, "partly_crystallised": false, "strongest_bragg_peak_of_the_cations": 0.166, "closest_pair_across_without_hydrogen": {"atoms": "Te–O", "angstrom": 3.09}, "hydrogens_on_no_anion": 0, "quench_ps": 15.3, "structure_from_learned_potential": {"lattice_angstrom": [[12.271, 0.0, 0.0], [-6.135, 10.627, 0.0], [0.0, 0.0, 25.873]], "sites_fractional": [["Mo", 0.2018, 0.6769, 0.0554], ["Te", 0.8684, 0.3429, 0.9857], ["Te", 0.8674, 0.3443, 0.1257], ["Mo", 0.3671, 0.0087, 0.0551], ["Te", 0.0354, 0.6762, 0.9851], ["Te", 0.0348, 0.6773, 0.1243], ["Mo", 0.2015, 0.1772, 0.0553], ["Te", 0.8693, 0.8432, 0.9841], ["Te", 0.8687, 0.8434, 0.1236], ["Mo", 0.368, 0.5099, 0.0555], ["Te", 0.0348, 0.1793, 0.9864], ["Te", 0.0341, 0.1754, 0.1248], ["Mo", 0.536, 0.844, 0.0549], ["Te", 0.2005, 0.5097, 0.9866], ["Te", 0.2025, 0.5111, 0.1256], ["Mo", 0.5343, 0.3437, 0.0553], ["Te", 0.2021, 0.0103, 0.9853], ["Te", 0.2006, 0.0095, 0.1245], ["Mo", 0.7028, 0.677, 0.054], ["Te", 0.3675, 0.3436, 0.9856], ["Te", 0.3678, 0.3431, 0.125], ["Mo", 0.8695, 0.01, 0.0538], ["Te", 0.5341, 0.6766, 0.9854], ["Te", 0.5373, 0.6777, 0.1233], ["Mo", 0.7037, 0.1772, 0.0559], ["Te", 0.3688, 0.843, 0.9862], ["Te", 0.3688, 0.8433, 0.1244], ["Mo", 0.8681, 0.5098, 0.0552], ["Te", 0.5366, 0.1757, 0.9874], ["Te", 0.5336, 0.1753, 0.1243], ["Mo", 0.0351, 0.8434, 0.0544], ["Te", 0.7016, 0.5088, 0.9851], ["Te", 0.7011, 0.5104, 0.1245], ["Mo", 0.0339, 0.344, 0.0565], ["Te", 0.7015, 0.0108, 0.9848], ["Te", 0.7053, 0.0103, 0.1233], ["O", 0.3843, 0.1596, 0.5174], ["O", 0.1748, 0.2795, 0.26], ["O", 0.7796, 0.187, 0.5372], ["O", 0.247, 0.546, 0.6779], ["O", 0.1789, 0.5081, 0.4087], ["O", 0.4111, 0.9746, 0.2924], ["O", 0.5323, 0.4679, 0.4954], ["O", 0.9273, 0.2191, 0.8498], ["O", 0.6483, 0.7363, 0.4578], ["O", 0.6737, 0.6714, 0.3091], ["Ga", 0.2121, 0.1634, 0.4065], ["O", 0.3463, 0.3723, 0.689], ["O", 0.519, 0.6524, 0.666], ["Ga", 0.4307, 0.5128, 0.5378], ["Ga", 0.8675, 0.4571, 0.7122], ["O", 0.2088, 0.6472, 0.8148], ["O", 0.3344, 0.7785, 0.3757], ["O", 0.183, 0.2194, 0.475], ["Ga", 0.2303, 0.8171, 0.4132], ["Ga", 0.2112, 0.0312, 0.6617], ["O", 0.0953, 0.8475, 0.6594], ["O", 0.5873, 0.1053, 0.7217], ["O", 0.0924, 0.2066, 0.775], ["O", 0.1764, 0.8797, 0.3557], ["Ga", 0.5693, 0.9904, 0.7734], ["Ga", 0.3905, 0.2913, 0.7435], ["O", 0.7587, 0.3554, 0.765], ["O", 0.8535, 0.1254, 0.7379], ["Ga", 0.4001, 0.0838, 0.4536], ["O", 0.3355, 0.9793, 0.6918], ["Ga", 0.7006, 0.4175, 0.6088], ["O", 0.0364, 0.0224, 0.6495], ["Ga", 0.0908, 0.0501, 0.7733], ["Ga", 0.8005, 0.8442, 0.3027], ["Ga", 0.2222, 0.7937, 0.6439], ["O", 0.3543, 0.3508, 0.5694], ["O", 0.3599, 0.5681, 0.7677], ["O", 0.2961, 0.1526, 0.3333], ["O", 0.3492, 0.5944, 0.574], ["Ga", 0.4922, 0.5899, 0.3146], ["O", 0.8418, 0.536, 0.5732], ["Ga", 0.9774, 0.0197, 0.5173], ["Ga", 0.9597, 0.2787, 0.5332], ["O", 0.9229, 0.1485, 0.3563], ["O", 0.0924, 0.4311, 0.7709], ["O", 0.5391, 0.4792, 0.7543], ["O", 0.6575, 0.4267, 0.8465], ["Ga", 0.7306, 0.3513, 0.402], ["O", 0.5821, 0.9043, 0.7139], ["Ga", 0.6408, 0.6439, 0.6253], ["Ga", 0.5662, 0.8355, 0.2552], ["O", 0.6268, 0.9135, 0.5364], ["Ga", 0.174, 0.8981, 0.5313], ["Ga", 0.5376, 0.2538, 0.8488], ["O", 0.5538, 0.0586, 0.6116], ["O", 0.1239, 0.0222, 0.5369], ["O", 0.7504, 0.7001, 0.8174], ["Ga", 0.7547, 0.6013, 0.3418], ["O", 0.4938, 0.5536, 0.857], ["O", 0.5799, 0.9174, 0.4204], ["O", 0.6755, 0.014, 0.825], ["Ga", 0.0899, 0.452, 0.6425], ["O", 0.5971, 0.6648, 0.5589], ["O", 0.6358, 0.2353, 0.2387], ["O", 0.5764, 0.2793, 0.5725], ["O", 0.6761, 0.2311, 0.8627], ["O", 0.9195, 0.9801, 0.8065], ["Ga", 0.4328, 0.0981, 0.5809], ["Ga", 0.9093, 0.0309, 0.4007], ["O", 0.057, 0.0143, 0.3967], ["Ga", 0.689, 0.052, 0.5822], ["Ga", 0.015, 0.282, 0.7308], ["O", 0.482, 0.2667, 0.6891], ["O", 0.1867, 0.7234, 0.7183], ["O", 0.3083, 0.5369, 0.311], ["O", 0.0357, 0.7448, 0.5445], ["O", 0.6777, 0.5108, 0.3995], ["Ga", 0.3256, 0.8007, 0.8428], ["Ga", 0.7937, 0.3928, 0.8339], ["O", 0.7335, 0.3629, 0.6677], ["O", 0.0721, 0.281, 0.6629], ["O", 0.7809, 0.8808, 0.3701], ["O", 0.0229, 0.3372, 0.469], ["O", 0.4217, 0.0221, 0.3917], ["O", 0.747, 0.2066, 0.4201], ["Ga", 0.4425, 0.531, 0.7174], ["O", 0.6465, 0.0748, 0.3229], ["Ga", 0.2749, 0.168, 0.8569], ["O", 0.2115, 0.3064, 0.383], ["Ga", 0.3359, 0.0334, 0.763], ["Ga", 0.3225, 0.0196, 0.3335], ["O", 0.2426, 0.8498, 0.8862], ["O", 0.4927, 0.6593, 0.2449], ["O", 0.0823, 0.6773, 0.4287], ["Ga", 0.9847, 0.1337, 0.6291], ["Ga", 0.1849, 0.3695, 0.4461], ["Ga", 0.5647, 0.073, 0.2603], ["Ga", 0.4205, 0.3283, 0.6349], ["O", 0.478, 0.6321, 0.3845], ["O", 0.3505, 0.772, 0.4876], ["Ga", 0.6225, 0.5434, 0.8155], ["O", 0.5168, 0.0528, 0.4967], ["O", 0.4544, 0.776, 0.8638], ["Ga", 0.2565, 0.3664, 0.3161], ["Ga", 0.8401, 0.8244, 0.7753], ["O", 0.7989, 0.0445, 0.6311], ["Ga", 0.2177, 0.5923, 0.7455], ["O", 0.7818, 0.5148, 0.2871], ["O", 0.2447, 0.9324, 0.4654], ["Ga", 0.7971, 0.1805, 0.3555], ["Ga", 0.0867, 0.4862, 0.8375], ["Ga", 0.7, 0.8159, 0.5208], ["Ga", 0.2756, 0.6168, 0.5147], ["Ga", 0.6149, 0.2657, 0.7206], ["Ga", 0.6138, 0.7969, 0.3941], ["Ga", 0.4862, 0.9717, 0.6744], ["O", 0.4361, 0.4153, 0.3197], ["Ga", 0.9194, 0.641, 0.4353], ["O", 0.8725, 0.0178, 0.4688], ["O", 0.4713, 0.2007, 0.782], ["O", 0.8194, 0.6551, 0.4853], ["O", 0.3845, 0.8112, 0.6442], ["O", 0.0009, 0.8677, 0.7441], ["O", 0.9593, 0.8835, 0.2917], ["Ga", 0.3182, 0.6223, 0.3725], ["O", 0.8282, 0.3425, 0.3371], ["Ga", 0.6589, 0.5914, 0.456], ["Ga", 0.7517, 0.9817, 0.6987], ["O", 0.9679, 0.3986, 0.6924], ["O", 0.1215, 0.6278, 0.6194], ["O", 0.4032, 0.9354, 0.7931], ["O", 0.211, 0.0236, 0.8137], ["Ga", 0.7074, 0.3334, 0.293], ["O", 0.3149, 0.4988, 0.4862], ["Ga", 0.3815, 0.663, 0.6381], ["O", 0.4098, 0.1914, 0.8928], ["O", 0.8582, 0.8603, 0.5449], ["O", 0.0033, 0.1612, 0.5587], ["O", 0.3853, 0.2222, 0.4237], ["O", 0.9041, 0.7156, 0.3747], ["Ga", 0.8432, 0.0815, 0.8093], ["Ga", 0.0529, 0.7478, 0.7251], ["O", 0.8999, 0.6137, 0.7256], ["O", 0.2877, 0.928, 0.5839], ["O", 0.138, 0.1581, 0.885], ["O", 0.8801, 0.4727, 0.4346], ["O", 0.8164, 0.7212, 0.6264], ["O", 0.3175, 0.1501, 0.6133], ["Ga", 0.3356, 0.4645, 0.8243], ["Ga", 0.8721, 0.7086, 0.5556], ["Ga", 0.5084, 0.8979, 0.4848], ["O", 0.1901, 0.42, 0.8623], ["O", 0.5871, 0.4749, 0.6229], ["O", 0.3355, 0.3136, 0.8106], ["O", 0.2368, 0.1121, 0.726], ["Ga", 0.5313, 0.3234, 0.5105], ["O", 0.9468, 0.482, 0.8604], ["O", 0.7962, 0.8574, 0.7082], ["O", 0.5585, 0.9522, 0.2175], ["Ga", 0.2523, 0.1943, 0.5358], ["O", 0.5454, 0.8237, 0.3248], ["Ga", 0.045, 0.5024, 0.4441], ["Ga", 0.0117, 0.5716, 0.5649], ["O", 0.9952, 0.401, 0.5818], ["O", 0.7398, 0.8845, 0.2445], ["Ga", 0.4977, 0.9358, 0.3571], ["Ga", 0.68, 0.1833, 0.4834], ["Ga", 0.9296, 0.8563, 0.6681], ["O", 0.5999, 0.3011, 0.3496], ["Ga", 0.449, 0.2941, 0.3571], ["Ga", 0.0856, 0.2454, 0.8469], ["O", 0.632, 0.301, 0.4656], ["O", 0.1087, 0.5693, 0.5101], ["Ga", 0.0287, 0.8795, 0.3523], ["H", 0.7877, 0.9716, 0.2342], ["H", 0.4025, 0.6215, 0.2401], ["H", 0.1493, 0.1924, 0.2655], ["H", 0.8712, 0.5486, 0.2824], ["H", 0.5335, 0.8547, 0.8649], ["H", 0.5111, 0.6402, 0.861], ["H", 0.2168, 0.9012, 0.8673], ["H", 0.6816, 0.1558, 0.8537]]}, "structure_after_r2scan": {"lattice_angstrom": [[12.271, 0.0, 0.0], [-6.135, 10.627, 0.0], [0.0, 0.0, 25.873]], "sites_fractional": [["Mo", 0.2399, 0.7868, 0.0564], ["Te", 0.9026, 0.4517, 0.9879], ["Te", 0.9044, 0.4521, 0.1281], ["Mo", 0.4038, 0.118, 0.0577], ["Te", 0.0692, 0.7847, 0.9885], ["Te", 0.0718, 0.7847, 0.1264], ["Mo", 0.2365, 0.2842, 0.0572], ["Te", 0.905, 0.9524, 0.9868], ["Te", 0.9034, 0.9523, 0.127], ["Mo", 0.4001, 0.6142, 0.0553], ["Te", 0.0693, 0.2854, 0.9883], ["Te", 0.0695, 0.2855, 0.1264], ["Mo", 0.5708, 0.9549, 0.0571], ["Te", 0.2352, 0.6186, 0.9862], ["Te", 0.2388, 0.6198, 0.1261], ["Mo", 0.5702, 0.455, 0.0568], ["Te", 0.2363, 0.1159, 0.9896], ["Te", 0.2371, 0.1186, 0.1276], ["Mo", 0.7405, 0.7853, 0.0567], ["Te", 0.4014, 0.4481, 0.9863], ["Te", 0.4019, 0.451, 0.1263], ["Mo", 0.9025, 0.1173, 0.057], ["Te", 0.5717, 0.7859, 0.9879], ["Te", 0.5689, 0.7831, 0.123], ["Mo", 0.7399, 0.2862, 0.0582], ["Te", 0.4061, 0.9547, 0.9869], ["Te", 0.4043, 0.9528, 0.1269], ["Mo", 0.9018, 0.6165, 0.0579], ["Te", 0.5728, 0.2865, 0.9893], ["Te", 0.5709, 0.2881, 0.1263], ["Mo", 0.0689, 0.9519, 0.0581], ["Te", 0.7381, 0.6186, 0.9868], ["Te", 0.7366, 0.6188, 0.1273], ["Mo", 0.07, 0.454, 0.0573], ["Te", 0.7378, 0.1199, 0.9875], ["Te", 0.7375, 0.1183, 0.1272], ["O", 0.3775, 0.1369, 0.5176], ["O", 0.1645, 0.2512, 0.2622], ["O", 0.7723, 0.1651, 0.5374], ["O", 0.2404, 0.5261, 0.6765], ["O", 0.1731, 0.4846, 0.4087], ["O", 0.4092, 0.9504, 0.2938], ["O", 0.5262, 0.4461, 0.4945], ["O", 0.9205, 0.2068, 0.8454], ["O", 0.6445, 0.714, 0.4563], ["O", 0.6701, 0.653, 0.3127], ["Ga", 0.2054, 0.14, 0.4083], ["O", 0.3411, 0.3537, 0.6884], ["O", 0.5129, 0.6325, 0.665], ["Ga", 0.4269, 0.4935, 0.5372], ["Ga", 0.8583, 0.4333, 0.7119], ["O", 0.2034, 0.6313, 0.8127], ["O", 0.3285, 0.754, 0.3749], ["O", 0.1781, 0.1982, 0.4765], ["Ga", 0.2275, 0.7942, 0.414], ["Ga", 0.2048, 0.0116, 0.6621], ["O", 0.0903, 0.8282, 0.6579], ["O", 0.58, 0.0835, 0.7217], ["O", 0.0868, 0.1917, 0.7744], ["O", 0.1717, 0.8574, 0.3571], ["Ga", 0.5599, 0.9668, 0.7736], ["Ga", 0.3832, 0.2719, 0.7437], ["O", 0.7504, 0.3334, 0.7647], ["O", 0.8477, 0.1058, 0.7359], ["Ga", 0.3927, 0.0599, 0.4537], ["O", 0.3285, 0.9618, 0.6922], ["Ga", 0.6938, 0.396, 0.6091], ["O", 0.0287, 0.0019, 0.6491], ["Ga", 0.0856, 0.036, 0.7739], ["Ga", 0.798, 0.8251, 0.3038], ["Ga", 0.2143, 0.7718, 0.643], ["O", 0.3516, 0.3321, 0.5692], ["O", 0.3532, 0.5485, 0.7664], ["O", 0.2901, 0.1271, 0.3339], ["O", 0.3476, 0.5779, 0.573], ["Ga", 0.4856, 0.5654, 0.3142], ["O", 0.8352, 0.5138, 0.5737], ["Ga", 0.9714, 0.9985, 0.5182], ["Ga", 0.9523, 0.2559, 0.533], ["O", 0.9218, 0.135, 0.3601], ["O", 0.0863, 0.4146, 0.769], ["O", 0.5323, 0.4586, 0.7539], ["O", 0.65, 0.4068, 0.8455], ["Ga", 0.7235, 0.3318, 0.4028], ["O", 0.5737, 0.8823, 0.7134], ["Ga", 0.6358, 0.6247, 0.6248], ["Ga", 0.5631, 0.809, 0.2529], ["O", 0.6196, 0.8906, 0.5357], ["Ga", 0.1665, 0.8759, 0.5313], ["Ga", 0.5298, 0.2346, 0.8495], ["O", 0.5455, 0.0361, 0.611], ["O", 0.1173, 0.9999, 0.537], ["O", 0.7458, 0.6796, 0.8151], ["Ga", 0.7529, 0.581, 0.3424], ["O", 0.4893, 0.5375, 0.855], ["O", 0.5729, 0.8925, 0.4196], ["O", 0.6704, 0.9964, 0.8238], ["Ga", 0.0825, 0.4303, 0.642], ["O", 0.594, 0.6443, 0.5578], ["O", 0.6246, 0.2097, 0.24], ["O", 0.5672, 0.2586, 0.5734], ["O", 0.6681, 0.2116, 0.8622], ["O", 0.9137, 0.9628, 0.8035], ["Ga", 0.4257, 0.0768, 0.5809], ["Ga", 0.9032, 0.0112, 0.4021], ["O", 0.0502, 0.9919, 0.399], ["Ga", 0.6807, 0.0293, 0.5817], ["Ga", 0.0091, 0.2636, 0.7302], ["O", 0.4737, 0.2453, 0.6888], ["O", 0.1787, 0.703, 0.7165], ["O", 0.302, 0.5115, 0.3113], ["O", 0.0285, 0.7222, 0.5438], ["O", 0.6767, 0.4869, 0.3998], ["Ga", 0.3205, 0.7814, 0.8424], ["Ga", 0.7858, 0.3721, 0.8339], ["O", 0.7238, 0.3387, 0.6677], ["O", 0.0666, 0.2615, 0.662], ["O", 0.7764, 0.8644, 0.3703], ["O", 0.0177, 0.3149, 0.4693], ["O", 0.4137, 0.9954, 0.3925], ["O", 0.741, 0.1868, 0.4206], ["Ga", 0.4376, 0.5121, 0.717], ["O", 0.6442, 0.0526, 0.324], ["Ga", 0.2644, 0.1471, 0.8589], ["O", 0.2087, 0.2841, 0.3842], ["Ga", 0.3279, 0.0143, 0.7641], ["Ga", 0.3176, 0.9947, 0.3334], ["O", 0.2447, 0.8311, 0.8885], ["O", 0.4955, 0.633, 0.2446], ["O", 0.0778, 0.6548, 0.4287], ["Ga", 0.9765, 0.1127, 0.6294], ["Ga", 0.1801, 0.3476, 0.4465], ["Ga", 0.563, 0.0488, 0.2603], ["Ga", 0.4157, 0.3089, 0.635], ["O", 0.4717, 0.6084, 0.3841], ["O", 0.3426, 0.7507, 0.4857], ["Ga", 0.6165, 0.5239, 0.8152], ["O", 0.5101, 0.03, 0.4962], ["O", 0.4511, 0.755, 0.8571], ["Ga", 0.2498, 0.3415, 0.3165], ["Ga", 0.8344, 0.8054, 0.7741], ["O", 0.7905, 0.0218, 0.6301], ["Ga", 0.2128, 0.5743, 0.7444], ["O", 0.758, 0.4867, 0.2856], ["O", 0.2367, 0.9099, 0.4655], ["Ga", 0.7934, 0.1633, 0.3562], ["Ga", 0.0815, 0.4707, 0.8358], ["Ga", 0.6961, 0.796, 0.5189], ["Ga", 0.27, 0.5962, 0.5142], ["Ga", 0.6055, 0.2431, 0.7215], ["Ga", 0.6081, 0.7733, 0.3923], ["Ga", 0.4781, 0.9517, 0.6747], ["O", 0.4299, 0.3911, 0.3202], ["Ga", 0.9156, 0.6191, 0.437], ["O", 0.8639, 0.9943, 0.4701], ["O", 0.4649, 0.1817, 0.7814], ["O", 0.8127, 0.6319, 0.4862], ["O", 0.3771, 0.7911, 0.6443], ["O", 0.9926, 0.845, 0.7422], ["O", 0.9565, 0.8627, 0.2941], ["Ga", 0.3119, 0.5982, 0.3719], ["O", 0.8186, 0.3243, 0.3385], ["Ga", 0.6544, 0.5686, 0.4555], ["Ga", 0.7432, 0.9613, 0.6981], ["O", 0.9587, 0.3755, 0.6911], ["O", 0.1146, 0.6065, 0.6183], ["O", 0.3943, 0.9148, 0.792], ["O", 0.2019, 0.0051, 0.8132], ["Ga", 0.6976, 0.31, 0.2933], ["O", 0.3098, 0.4781, 0.4862], ["Ga", 0.3756, 0.6435, 0.6375], ["O", 0.4009, 0.1698, 0.8923], ["O", 0.8526, 0.8386, 0.5447], ["O", 0.9971, 0.14, 0.5589], ["O", 0.3787, 0.1982, 0.4243], ["O", 0.8986, 0.6949, 0.3772], ["Ga", 0.8371, 0.0643, 0.8079], ["Ga", 0.0447, 0.7267, 0.7234], ["O", 0.8927, 0.5917, 0.7218], ["O", 0.2815, 0.9068, 0.5833], ["O", 0.1234, 0.1363, 0.8829], ["O", 0.8746, 0.4505, 0.4367], ["O", 0.8111, 0.7007, 0.6264], ["O", 0.3088, 0.1293, 0.6127], ["Ga", 0.3298, 0.4464, 0.8239], ["Ga", 0.8656, 0.6868, 0.5561], ["Ga", 0.5021, 0.8753, 0.4838], ["O", 0.1848, 0.4055, 0.861], ["O", 0.5824, 0.4559, 0.6232], ["O", 0.3281, 0.2943, 0.8107], ["O", 0.2277, 0.094, 0.7254], ["Ga", 0.5231, 0.3012, 0.5107], ["O", 0.9418, 0.4699, 0.8554], ["O", 0.7883, 0.8374, 0.7069], ["O", 0.5595, 0.9306, 0.2179], ["Ga", 0.2464, 0.172, 0.5377], ["O", 0.5411, 0.7995, 0.3234], ["Ga", 0.0395, 0.4798, 0.4439], ["Ga", 0.0041, 0.5488, 0.5642], ["O", 0.987, 0.3784, 0.5813], ["O", 0.7363, 0.8581, 0.2451], ["Ga", 0.4929, 0.912, 0.3558], ["Ga", 0.6733, 0.1613, 0.4833], ["Ga", 0.923, 0.8365, 0.668], ["O", 0.5899, 0.2727, 0.3509], ["Ga", 0.441, 0.2688, 0.3571], ["Ga", 0.0782, 0.2313, 0.8469], ["O", 0.6267, 0.2804, 0.4671], ["O", 0.103, 0.5471, 0.5101], ["Ga", 0.0243, 0.857, 0.3545], ["H", 0.7876, 0.9365, 0.227], ["H", 0.4109, 0.5909, 0.2306], ["H", 0.1432, 0.1646, 0.266], ["H", 0.7347, 0.5126, 0.254], ["H", 0.5272, 0.8306, 0.8675], ["H", 0.5068, 0.6242, 0.8597], ["H", 0.1905, 0.856, 0.8714], ["H", 0.6741, 0.1362, 0.8541]]}, "definitions": "The barrier for holes is the channel's valence edge less the insulator's, and that for electrons is the insulator's conduction edge less the channel's. By our own rule, the glass's valence edge passes over one filled level for every 20 anions, which in oxides usually puts it 0.2 to 0.7 eV under the highest, and with nitrogen can put it further. Its conduction edge passes over up to as many empty levels that are spread over fewer than ten atoms.", "run_times": ["r²SCAN and HSE06 on the channel in our DFT code, 2 runs (3 to 12 atoms): 17 to 235 s each on 16 vCPUs (AMD EPYC, Intel Xeon).", "melt, quench and vibrations of the glass with PET-MAD, 6 runs (125 atoms): 2,142 to 2,286 s each on 4 vCPUs (AMD EPYC).", "r²SCAN relaxation of the glass in our DFT code, 6 runs (125 atoms): 135 to 645 s each on 16 vCPUs (AMD EPYC, Intel Xeon).", "levels of the glass in our DFT code, once with HSE06 and twice with dielectric-dependent PBE0, 6 runs (125 atoms): 434 to 827 s each on 16 vCPUs (AMD EPYC).", "melt and quench of the film with PET-MAD, 16 runs (182 atoms): 2,116 to 4,493 s each on 4 vCPUs (AMD EPYC).", "relaxation of the sheet on the film with PET-MAD and D3, 16 runs (218 atoms): 490 to 1,117 s each on 4 vCPUs (AMD EPYC).", "r²SCAN+rVV10 relaxation of the stack in our DFT code, 15 runs (218 atoms): 106 to 321 s each on 16 vCPUs (AMD EPYC, Intel Xeon).", "r²SCAN+rVV10 relaxation of the stack in our DFT code, with no result as it stopped with an error, 2 runs: 281 to 471 s each on 16 vCPUs (AMD EPYC, Intel Xeon)."]}